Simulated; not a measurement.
{"formula": "BaSr2AlO4F", "space_group": "I4/mcm", "property": "phonon spectrum", "method": {"name": "harmonic phonons by finite displacements in r²SCAN", "program": "The DFT code for the forces and phonopy 4.13 for the interpolation, with our own scripts for the force constants and sums", "known_error": "In our tests of r²SCAN on insulators without moments, the highest optical frequency at Γ, without any longitudinal shift, was typically 1.3% from the measured one (91 crystals) and the entropy at 298 K 1.2% (62), with nine in ten within about 6 and 4%, but one soft polar mode was 30% too low."}, "notes": ["The force constants are from frozen waves at 4 distinct wavevectors, on a superlattice that is at least 13 Å across.", "The LO–TO splitting is from Born charges and ε∞ found by perturbation theory with r²SCAN.", "The optical frequencies at Γ are without the shift of the longitudinal modes.", "The sums over the modes are given whether or not the crystal survives to each temperature, and leave out anharmonicity and thermal expansion.", "An instability between the calculated wavevectors could be missed, as could a weak one to a uniform strain.", "The Debye temperature is that of a Debye spectrum with the same mean frequency, and can lie far from the usual one, which rests on the sound waves.", "The dispersion's lines are in the reciprocal axes of the conventional cell, and run from Γ up to the wave that doubles the primitive cell. A point with * is interpolated, which is least sure for the lowest branches, and can make a real mode imaginary. At ζ = 0 the longitudinal modes have their shift for that direction.", "Wavevectors q are in the reciprocal axes of the conventional cell.", "The remaining notes are on the crystal's structure and ground state.", "The gap in r²SCAN is typically 20 to 30% too narrow, by our tests."], "structure": {"cell": {"a": 6.901, "c": 11.206}, "sites": [["Ba", "4a", 0, 0, 0.25], ["Sr", "8h", 0.1688, 0.6688, 0], ["Al", "4b", 0, 0.5, 0.25], ["O", "16l", 0.1385, 0.6385, 0.3535], ["F", "4c", 0, 0, 0]], "relaxed_in": "r²SCAN", "starting_structure": "a calculated one from the Materials Cloud three-dimensional crystals database, as copied in the data set Massive Atomic Diversity"}, "values": {"has_imaginary_modes": false, "highest_frequency_cm-1": 797, "optical_frequencies_at_gamma_cm-1": [81, 81, 98, 102, 102, 119, 121, 121, 138, 138, 155, 157, 157, 169, 169, 182, 182, 190, 190, 192, 203, 203, 210, 213, 223, 228, 233, 233, 258, 263, 263, 270, 281, 281, 319, 359, 417, 417, 419, 423, 423, 448, 491, 673, 673, 675, 676, 685, 685, 726, 730], "highest_longitudinal_frequency_at_gamma_cm-1": 796, "frequencies_at_zone_boundary_cm-1": {"q = (1/2, 0, 1/2)": [75, 75, 78, 78, 101, 101, 112, 112, 132, 132, 135, 135, 141, 141, 146, 146, 170, 170, 179, 179, 199, 199, 202, 202, 212, 212, 223, 223, 228, 228, 254, 254, 278, 278, 293, 293, 304, 304, 363, 363, 416, 416, 445, 445, 467, 467, 669, 669, 676, 676, 708, 708, 746, 746], "q = (0, 0, 1)": [80, 80, 88, 88, 95, 95, 96, 116, 117, 130, 135, 135, 153, 161, 162, 168, 168, 169, 169, 175, 181, 188, 188, 192, 192, 211, 240, 245, 245, 248, 250, 262, 262, 262, 291, 305, 305, 353, 364, 398, 398, 419, 419, 425, 454, 457, 662, 662, 681, 694, 702, 702, 721, 797], "q = (1/2, 1/2, 0)": [81, 85, 90, 92, 96, 107, 112, 112, 115, 117, 119, 131, 145, 163, 165, 170, 172, 173, 173, 174, 180, 186, 188, 195, 226, 226, 228, 229, 240, 243, 250, 258, 265, 270, 276, 284, 290, 299, 343, 397, 397, 421, 449, 452, 454, 484, 662, 675, 681, 682, 687, 723, 724, 758]}, "dispersion_cm-1": {"(ζ, 0, 0)": {"ζ = 0": [0, 0, 0, 81, 81, 98, 102, 104, 119, 121, 121, 137, 138, 155, 157, 157, 169, 169, 182, 190, 190, 192, 202, 203, 210, 213, 223, 228, 233, 233, 257, 258, 263, 270, 277, 281, 319, 321, 359, 417, 417, 419, 423, 448, 459, 491, 673, 673, 675, 676, 685, 726, 730, 746], "ζ = 1/2*": [67, 73, 84, 85, 95, 100, 115, 116, 125, 133, 135, 137, 139, 141, 147, 150, 166, 176, 181, 184, 185, 191, 191, 205, 213, 217, 218, 230, 233, 235, 244, 258, 273, 285, 293, 298, 302, 305, 349, 388, 404, 420, 438, 453, 455, 474, 668, 668, 680, 682, 696, 724, 725, 756], "ζ = 1": [80, 80, 88, 88, 95, 95, 96, 116, 117, 130, 135, 135, 153, 161, 162, 168, 168, 169, 169, 175, 181, 188, 188, 192, 192, 211, 240, 245, 245, 248, 250, 262, 262, 262, 291, 305, 305, 353, 364, 398, 398, 419, 419, 425, 454, 457, 662, 662, 681, 694, 702, 702, 721, 797]}, "(ζ, ζ, 0)": {"ζ = 0": [0, 0, 0, 81, 81, 98, 102, 104, 119, 121, 121, 137, 138, 155, 157, 157, 169, 169, 182, 190, 190, 192, 202, 203, 210, 213, 223, 228, 233, 233, 257, 258, 263, 270, 277, 281, 319, 321, 359, 417, 417, 419, 423, 448, 459, 491, 673, 673, 675, 676, 685, 726, 730, 746], "ζ = 1/4*": [51, 57, 83, 85, 86, 100, 101, 117, 119, 123, 127, 136, 141, 147, 148, 160, 168, 177, 181, 183, 186, 190, 194, 203, 221, 221, 224, 224, 232, 239, 244, 252, 265, 275, 284, 293, 306, 320, 332, 402, 406, 422, 437, 451, 458, 491, 666, 677, 677, 677, 686, 725, 727, 752], "ζ = 1/2": [81, 85, 90, 92, 96, 107, 112, 112, 115, 117, 119, 131, 145, 163, 165, 170, 172, 173, 173, 174, 180, 186, 188, 195, 226, 226, 228, 229, 240, 243, 250, 258, 265, 270, 276, 284, 290, 299, 343, 397, 397, 421, 449, 452, 454, 484, 662, 675, 681, 682, 687, 723, 724, 758]}, "(0, 0, ζ)": {"ζ = 0": [0, 0, 0, 81, 81, 98, 102, 102, 119, 121, 121, 138, 144, 155, 157, 157, 169, 169, 182, 182, 190, 190, 192, 203, 203, 210, 223, 228, 233, 233, 258, 263, 263, 270, 281, 281, 319, 349, 359, 417, 417, 419, 423, 423, 464, 491, 673, 673, 675, 676, 685, 685, 730, 796], "ζ = 1/2*": [51, 51, 85, 85, 85, 100, 101, 101, 118, 129, 129, 133, 145, 150, 162, 167, 168, 168, 180, 180, 189, 189, 193, 193, 197, 201, 236, 238, 242, 242, 254, 255, 263, 263, 289, 289, 327, 341, 356, 412, 412, 418, 418, 422, 460, 474, 665, 665, 678, 685, 696, 696, 726, 796], "ζ = 1": [80, 80, 88, 88, 95, 95, 96, 116, 117, 130, 135, 135, 153, 161, 162, 168, 168, 169, 169, 175, 181, 188, 188, 192, 192, 211, 240, 245, 245, 248, 250, 262, 262, 262, 291, 305, 305, 353, 364, 398, 398, 419, 419, 425, 454, 457, 662, 662, 681, 694, 702, 702, 721, 797]}}, "density_of_states": {"bin_width_cm-1": 40, "percent_of_modes": [0, 3, 12, 13, 15, 10, 9, 7, 2, 2, 5, 6, 1, 0, 0, 0, 6, 5, 3, 1]}, "mean_frequency_cm-1": 294, "mean_frequency_by_element_cm-1": {"Ba": 104, "Sr": 151, "Al": 480, "O": 377, "F": 253}, "debye_temperature_of_the_mean_frequency_K": 565, "widest_gap_cm-1": 170, "branch_groups": [{"branches": 46, "range_cm-1": [0, 492], "kinetic_energy_percent": {"O": 40, "Sr": 26, "Ba": 13, "F": 13}}, {"branches": 8, "range_cm-1": [662, 797], "kinetic_energy_percent": {"O": 67, "Al": 32}}], "zero_point_energy_meV_per_atom": 54.7, "vibrational_free_energy_meV_per_atom": {"50 K": 55, "100 K": 52, "200 K": 40, "298 K": 19, "600 K": -83, "1000 K": -275}, "vibrational_entropy_J_per_K_mol_atoms": {"50 K": 1.7, "100 K": 6.7, "200 K": 16.5, "298 K": 24.1, "600 K": 39.7, "1000 K": 52.0}, "isochoric_heat_capacity_J_per_K_mol_atoms": {"50 K": 4.1, "100 K": 10.7, "200 K": 17.5, "298 K": 20.5, "600 K": 23.6, "1000 K": 24.4}, "isochoric_specific_heat_at_298_K_J_per_g_K": 0.437, "mean_on_site_force_constant_N_per_m": {"Ba": 104, "Sr": 134, "Al": 441, "O": 171, "F": 75}, "rms_displacement_along_one_axis_at_298_K_Å": {"Ba": 0.082, "Sr": 0.074, "Al": 0.066, "O": 0.092, "F": 0.093}, "rms_displacement_along_one_axis_at_0_K_Å": {"Ba": 0.036, "Sr": 0.038, "Al": 0.043, "O": 0.061, "F": 0.062}, "rms_displacement_by_axis_at_298_K_Å": {"Ba": {"c": 0.074, "perpendicular to c": 0.085}, "Sr": {"c": 0.077, "perpendicular to c": 0.072}, "Al": {"c": 0.059, "perpendicular to c": 0.069}, "O": {"c": 0.082, "perpendicular to c": 0.096}, "F": {"c": 0.1, "perpendicular to c": 0.09}}}, "ground_state": {"method": "r²SCAN", "program": "dft", "energy_above_hull_meV_per_atom": 0, "magnetic_order": "none"}, "notes_on_the_results": {"notes": ["The zone's boundary is listed only where a wave doubles the cell. The softest mode there has 69% of its kinetic energy on Ba and 22% on Sr, and moves the atoms mostly perpendicular to c. Ba moves furthest."]}, "run_times": {"this_property": ["r²SCAN single point (18 atoms, 4×4×4 k-mesh): 17 s on 4 vCPUs (AMD EPYC).", "r²SCAN single point, 41 runs: from 9 s (18 atoms, 4×4×4 k-mesh) to 33 s (36 atoms, 32 k-points) on 16 vCPUs (AMD EPYC), summing to 13 min.", "r²SCAN DFPT permittivity and Born charges with their ground state (18 atoms, 32 k-points, further k-points of its own for the field's response): 10 s on 16 vCPUs (AMD EPYC).", "phonopy, phonon spectrum and thermal properties from given force constants (18 atoms): 5 s on 4 vCPUs (AMD EPYC).", "phonopy, phonon density of states from given force constants (18 atoms): 3 s on 4 vCPUs (AMD EPYC).", "phonopy, phonon dispersion from given force constants (18 atoms): 2 s on 4 vCPUs (AMD EPYC).", "Together these used 3.4 vCPU-hours."]}}